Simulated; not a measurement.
{"formula": "ZnBeSe2", "space_group": "I-42d", "property": "a calculation that gave no result", "of": {"calculation": "a search for hops corrected by DFT", "settings": {"ion": "Zn", "by": "interstitial", "directions": 1}}, "method": {"name": "a search for hops corrected by DFT, for the crystal as relaxed in r²SCAN", "program": "UPET 0.3.1, and the DFT code"}, "notes": ["The remaining notes are on the crystal's structure and ground state.", "The gap in r²SCAN is typically 20 to 30% too narrow, by our tests."], "structure": {"cell": {"a": 5.434, "c": 10.711}, "sites": [["Zn", "4a", 0, 0, 0], ["Be", "4b", 0, 0, 0.5], ["Se", "8d", 0.2815, 0.25, 0.125]], "relaxed_in": "r²SCAN", "starting_structure": "a calculated one, made by putting other elements into a structure from the Materials Project or the Crystallography Open Database and relaxing it with the learned potential PET-OMat"}, "ground_state": {"method": "r²SCAN", "program": "dft", "energy_above_hull_meV_per_atom": 10, "magnetic_order": "none"}, "notes_on_the_results": {"notes": ["No barrier is given for interstitial Zn, since one candidate hop's saddle wasn't reached or wasn't sought, and the learned potential's rough energy halfway along it, 0.39 eV in this supercell, leaves open that this hop gives a lower path, once 0.05 eV is allowed for that energy's error. The search ran in the learned potential PET-MAD, in a supercell of 64 atoms that repeats every 10.9 Å, with the crystal's lattice held. The interstitial is made by adding Zn²⁺, against a uniform background charge. As the potential relaxes it, without DFT, the interstitial can rest in several forms. Form A is at (0.00, 0.00, 0.24), with 4 Se at 2.41 Å, 3 Be at 2.81 to 2.89 Å and 3 Zn at 2.74 to 2.87 Å. Form B, which is 0.24 eV higher, is at (0.25, 0.25, 0.37), with 2 Be at 2.49 Å, 6 Se at 2.61 to 2.86 Å and 2 Zn at 2.54 Å. Form C, which is 0.53 eV higher, is a pair of Zn atoms 2.57 Å apart that share one Zn site. Energies are counted from the interstitial's lowest form, and the potential's values, with the same correction for the cell's size, are in brackets. Those values, all of the potential's other figures below and the lengths of the hops come from structures that the potential relaxed and DFT didn't. The interstitial's hop calculated in r²SCAN is one from form A to form B, of 2.26 Å along ⟨221⟩, with its saddle at 0.43 eV (0.43). For the lowest interstitial, DFT's energy is that of a structure which the potential relaxed and DFT didn't. The potential's own energies, on structures that it relaxed and DFT didn't, give 0.43 eV. Taken as they stand, DFT's give a path along a, or along a like direction in a separate row at 0.43 eV, which includes +0.03 eV for the cell's size, from structures that the potential relaxed and DFT didn't. That figure is at best an upper limit, and doesn't count as a value. In the supercell the potential has 0.41 eV for the saddle that limits its own easiest path, and on the same structures, with no atom moved, a second potential, PET-OMat, has 0.22 eV."]}, "run_times": {"this_calculation": ["The learned potential PET-MAD, relaxations and nudged elastic bands for an interstitial's hops, then single points of the smaller cell in PET-OMat (65 atoms, at least 4 paths, minima and saddles relaxed again with 321 atoms): 6.4 min on 16 vCPUs (AMD EPYC).", "The learned potential PET-MAD, finite-difference Hessian to precondition DFT's steps, 2 runs (65 atoms): 67 to 68 s each on 4 vCPUs (AMD EPYC).", "r²SCAN single point, 3 runs (65 atoms, 1 k-point, charged cell): 26 to 30 s each on 4 vCPUs (AMD EPYC), summing to 84 s.", "Together these used 1.9 vCPU-hours."]}}